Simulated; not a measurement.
{"formula": "LaPd2P2", "space_group": "I4/mmm", "property": "electric field gradients and quadrupole couplings", "method": {"name": "r²SCAN", "program": "dft", "known_error": "In our tests on 74 crystals, 83 quadrupole couplings of various elements lay typically 10% from the measured ones, and within 25% four times in five, though small ones can be far off."}, "notes": ["The gradients are for atoms at rest. Vzz is the tensor's principal value of largest size. A coupling is the size of eQVzz/h, for the isotope's tabulated quadrupole moment Q (Stone, IAEA, INDC(NDS)-0833, 2021)."], "caution": "Some of these results are doubtful; see the notes after them.", "values": {"sites": {"La": {"Vzz_1e21_V_per_m2": -1.83, "asymmetry": 0.0, "Vzz_axis": "along c", "isotope": "139La", "quadrupole_coupling_size_MHz": 9.11, "highest_NQR_line_MHz": 1.95}, "Pd": {"Vzz_1e21_V_per_m2": null}, "P": {"Vzz_1e21_V_per_m2": 6.7, "asymmetry": 0.0}}}, "structure": {"cell": {"a": 4.215, "c": 9.926}, "sites": [["La", "2a", 0, 0, 0], ["Pd", "4d", 0, 0.5, 0.25], ["P", "4e", 0, 0, 0.3865]], "relaxed_in": "r²SCAN", "starting_structure": "a calculated one from the Materials Project"}, "ground_state": {"method": "r²SCAN", "program": "dft", "energy_above_hull_meV_per_atom": 17, "magnetic_order": "none"}, "notes_on_the_results": {"notes": ["In 10²¹ V/m², Vzz comes out as +1.65 (asymmetry 0.00) at Pd. That isn't given as a value, since it's what is left of large parts that cancel, on which our codes have disagreed.", "At P, a coarser mesh of k-points may change the gradient by up to a quarter, or by 0.04 × 10²¹ V/m² where it is small.", "The remaining notes are on the crystal's structure and ground state.", "Learned potentials relaxed some other structures of this formula and put them higher, and DFT didn't calculate them, so one may still be lower."]}, "run_times": {"this_property": ["r²SCAN single point with electric field gradients, 2 runs (5 atoms): 12 s (2,025 k-points) and 22 s (4,500 k-points) on 4 vCPUs (AMD EPYC)."]}}